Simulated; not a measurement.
{"formula": "BaBi2O4", "space_group": "C2/m", "property": "shifts of the vibrations at Γ with pressure", "method": {"name": "harmonic modes at Γ, from force constants by displacements in r²SCAN+rVV10, in cells with 2% less and more volume, with the shape and atoms relaxed", "program": "The DFT code, with our own scripts for the modes and their slopes", "known_error": "In our tests on 14 insulators without moments, half of 62 measured slopes, all under 10 cm⁻¹ per GPa, were met within 0.4, and nine in ten within 1.1."}, "notes": ["A Grüneisen parameter is −d ln ν/d ln V, and a slope is that times the frequency over the bulk modulus, both at zero pressure and 0 K.", "Under 50 cm⁻¹ neither a Grüneisen parameter nor a slope counts as a value, since a small error in the forces can change them much.", "In our tests, two codes' Grüneisen parameters differed by up to 0.15 for lines above 170 cm⁻¹, and mostly by up to 0.4 for those from 90 to 150, and none under 90 was compared. For a line near 90 cm⁻¹ that pressure softens fast, they were −5.9 and −4.4.", "Polar modes are taken at their transverse frequencies.", "The cell's angles change too, so the axes' changes needn't add up to the volume's.", "The vibrations are calculated without spin–orbit coupling, which can shift them with such heavy atoms.", "The remaining notes are on the crystal's structure and ground state.", "Without spin–orbit coupling, a wide gap in r²SCAN+rVV10 of an oxide of Bi is typically within about 10% of the measured edge of absorption.", "With spin–orbit coupling a gap in r²SCAN+rVV10 is usually too narrow, so it needn't be nearer the real one than the gap without."], "caution": "The crystal's structure or ground state is in some doubt; see the notes after the results.", "structure": {"cell": {"a": 19.614, "b": 4.425, "c": 6.076, "beta": 91.65}, "sites": [["Ba", "4i", 0.232, 0, 0.2672], ["Bi", "4i", 0.0993, 0, 0.8142], ["Bi", "4i", 0.4296, 0, 0.736], ["O", "4i", 0.0843, 0, 0.165], ["O", "4i", 0.2022, 0, 0.8403], ["O", "4i", 0.3367, 0, 0.5785], ["O", "4i", 0.4033, 0, 0.0739]], "relaxed_in": "r²SCAN+rVV10", "starting_structure": "a calculated one, made by putting other elements into a structure from the Materials Project or the Crystallography Open Database and relaxing it with the learned potential PET-OMat"}, "values": {"highest_mode_slope_cm-1_per_GPa": -0.1, "highest_mode_gruneisen_parameter": 0.0, "least_gruneisen_parameter_of_modes_from_50_cm-1": -0.5, "modes": [{"frequency_cm-1": 38, "symmetry": "Ag", "allowed_in": "Raman", "gruneisen_parameter": null, "slope_cm-1_per_GPa": null, "kinetic_energy_and_motion": "Bi 88%"}, {"frequency_cm-1": 44, "symmetry": "Bg", "allowed_in": "Raman", "gruneisen_parameter": null, "slope_cm-1_per_GPa": null, "kinetic_energy_and_motion": "Bi 94%"}, {"frequency_cm-1": 59, "symmetry": "Ag", "allowed_in": "Raman", "gruneisen_parameter": 0.7, "slope_cm-1_per_GPa": 1.7, "kinetic_energy_and_motion": "Bi 69%, O 22%"}, {"frequency_cm-1": 61, "symmetry": "Bu", "allowed_in": "infrared", "gruneisen_parameter": 1.8, "slope_cm-1_per_GPa": 4.5, "kinetic_energy_and_motion": "Ba 60%, Bi 34%"}, {"frequency_cm-1": 68, "symmetry": "Bg", "allowed_in": "Raman", "gruneisen_parameter": 0.0, "slope_cm-1_per_GPa": -0.1, "kinetic_energy_and_motion": "Bi 87%"}, {"frequency_cm-1": 72, "symmetry": "Ag", "allowed_in": "Raman", "gruneisen_parameter": 1.1, "slope_cm-1_per_GPa": 3.1, "kinetic_energy_and_motion": "Bi 52%, Ba 39%"}, {"frequency_cm-1": 74, "symmetry": "Au", "allowed_in": "infrared", "gruneisen_parameter": -0.5, "slope_cm-1_per_GPa": -1.3, "kinetic_energy_and_motion": "Bi 58%, Ba 39%"}, {"frequency_cm-1": 83, "symmetry": "Au", "allowed_in": "infrared", "gruneisen_parameter": 0.7, "slope_cm-1_per_GPa": 2.3, "kinetic_energy_and_motion": "Bi 67%, Ba 31%"}, {"frequency_cm-1": 99, "symmetry": "Bu", "allowed_in": "infrared", "gruneisen_parameter": 0.8, "slope_cm-1_per_GPa": 3.0, "kinetic_energy_and_motion": "Bi 72%, Ba 16%"}, {"frequency_cm-1": 102, "symmetry": "Ag", "allowed_in": "Raman", "gruneisen_parameter": 1.1, "slope_cm-1_per_GPa": 4.7, "kinetic_energy_and_motion": "Ba 50%, Bi 44%"}, {"frequency_cm-1": 113, "symmetry": "Bg", "allowed_in": "Raman", "gruneisen_parameter": 0.8, "slope_cm-1_per_GPa": 3.8, "kinetic_energy_and_motion": "Ba 87%"}, {"frequency_cm-1": 117, "symmetry": "Bu", "allowed_in": "infrared", "gruneisen_parameter": 0.2, "slope_cm-1_per_GPa": 0.8, "kinetic_energy_and_motion": "Ba 50%, O 27%, Bi 23%"}, {"frequency_cm-1": 133, "symmetry": "Ag", "allowed_in": "Raman", "gruneisen_parameter": 0.0, "slope_cm-1_per_GPa": -0.1, "kinetic_energy_and_motion": "Ba 72%, O 18%"}, {"frequency_cm-1": 139, "symmetry": "Bu", "allowed_in": "infrared", "gruneisen_parameter": 0.1, "slope_cm-1_per_GPa": 0.8, "kinetic_energy_and_motion": "Bi 87%"}, {"frequency_cm-1": 141, "symmetry": "Ag", "allowed_in": "Raman", "gruneisen_parameter": -0.1, "slope_cm-1_per_GPa": -0.8, "kinetic_energy_and_motion": "Bi 79%, O 16%"}, {"frequency_cm-1": 167, "symmetry": "Ag", "allowed_in": "Raman", "gruneisen_parameter": 0.2, "slope_cm-1_per_GPa": 1.6, "kinetic_energy_and_motion": "O 59%, Bi 23%, Ba 18%"}, {"frequency_cm-1": 176, "symmetry": "Bu", "allowed_in": "infrared", "gruneisen_parameter": 0.24, "slope_cm-1_per_GPa": 1.7, "kinetic_energy_and_motion": "O 88%"}, {"frequency_cm-1": 187, "symmetry": "Au", "allowed_in": "infrared", "gruneisen_parameter": 0.76, "slope_cm-1_per_GPa": 5.8, "kinetic_energy_and_motion": "O 90%; stretches Bi–O"}, {"frequency_cm-1": 188, "symmetry": "Bg", "allowed_in": "Raman", "gruneisen_parameter": 0.77, "slope_cm-1_per_GPa": 5.9, "kinetic_energy_and_motion": "O 94%; stretches Bi–O"}, {"frequency_cm-1": 198, "symmetry": "Ag", "allowed_in": "Raman", "gruneisen_parameter": 0.48, "slope_cm-1_per_GPa": 3.9, "kinetic_energy_and_motion": "O 95%"}, {"frequency_cm-1": 209, "symmetry": "Bu", "allowed_in": "infrared", "gruneisen_parameter": 0.36, "slope_cm-1_per_GPa": 3.1, "kinetic_energy_and_motion": "O 82%"}, {"frequency_cm-1": 223, "symmetry": "Bu", "allowed_in": "infrared", "gruneisen_parameter": 0.0, "slope_cm-1_per_GPa": 0.0, "kinetic_energy_and_motion": "O 84%"}, {"frequency_cm-1": 237, "symmetry": "Ag", "allowed_in": "Raman", "gruneisen_parameter": 0.19, "slope_cm-1_per_GPa": 1.9, "kinetic_energy_and_motion": "O 94%"}, {"frequency_cm-1": 252, "symmetry": "Au", "allowed_in": "infrared", "gruneisen_parameter": 0.38, "slope_cm-1_per_GPa": 3.9, "kinetic_energy_and_motion": "O 97%"}, {"frequency_cm-1": 253, "symmetry": "Bg", "allowed_in": "Raman", "gruneisen_parameter": 0.29, "slope_cm-1_per_GPa": 3.0, "kinetic_energy_and_motion": "O 98%"}, {"frequency_cm-1": 304, "symmetry": "Au", "allowed_in": "infrared", "gruneisen_parameter": 0.98, "slope_cm-1_per_GPa": 12.1, "kinetic_energy_and_motion": "O 98%"}, {"frequency_cm-1": 304, "symmetry": "Bg", "allowed_in": "Raman", "gruneisen_parameter": 0.91, "slope_cm-1_per_GPa": 11.2, "kinetic_energy_and_motion": "O 98%"}, {"frequency_cm-1": 313, "symmetry": "Ag", "allowed_in": "Raman", "gruneisen_parameter": 0.12, "slope_cm-1_per_GPa": 1.5, "kinetic_energy_and_motion": "O 93%"}, {"frequency_cm-1": 324, "symmetry": "Bu", "allowed_in": "infrared", "gruneisen_parameter": -0.14, "slope_cm-1_per_GPa": -1.8, "kinetic_energy_and_motion": "O 93%"}, {"frequency_cm-1": 457, "symmetry": "Ag", "allowed_in": "Raman", "gruneisen_parameter": -0.36, "slope_cm-1_per_GPa": -6.7, "kinetic_energy_and_motion": "O 94%; stretches Bi–O"}, {"frequency_cm-1": 464, "symmetry": "Bu", "allowed_in": "infrared", "gruneisen_parameter": -0.44, "slope_cm-1_per_GPa": -8.2, "kinetic_energy_and_motion": "O 95%; stretches Bi–O"}, {"frequency_cm-1": 488, "symmetry": "Bg", "allowed_in": "Raman", "gruneisen_parameter": 0.36, "slope_cm-1_per_GPa": 7.1, "kinetic_energy_and_motion": "O 100%; stretches Bi–O"}, {"frequency_cm-1": 488, "symmetry": "Au", "allowed_in": "infrared", "gruneisen_parameter": 0.35, "slope_cm-1_per_GPa": 7.0, "kinetic_energy_and_motion": "O 100%; stretches Bi–O"}, {"frequency_cm-1": 493, "symmetry": "Bu", "allowed_in": "infrared", "gruneisen_parameter": 0.39, "slope_cm-1_per_GPa": 7.9, "kinetic_energy_and_motion": "O 96%; stretches Bi–O"}, {"frequency_cm-1": 494, "symmetry": "Ag", "allowed_in": "Raman", "gruneisen_parameter": 0.41, "slope_cm-1_per_GPa": 8.2, "kinetic_energy_and_motion": "O 97%; stretches Bi–O"}, {"frequency_cm-1": 584, "symmetry": "Bu", "allowed_in": "infrared", "gruneisen_parameter": -0.07, "slope_cm-1_per_GPa": -1.8, "kinetic_energy_and_motion": "O 95%; stretches Bi–O"}, {"frequency_cm-1": 585, "symmetry": "Ag", "allowed_in": "Raman", "gruneisen_parameter": 0.06, "slope_cm-1_per_GPa": 1.3, "kinetic_energy_and_motion": "O 94%; stretches Bi–O"}, {"frequency_cm-1": 613, "symmetry": "Bu", "allowed_in": "infrared", "gruneisen_parameter": 0.11, "slope_cm-1_per_GPa": 2.6, "kinetic_energy_and_motion": "O 94%; stretches Bi–O"}, {"frequency_cm-1": 662, "symmetry": "Ag", "allowed_in": "Raman", "gruneisen_parameter": 0.0, "slope_cm-1_per_GPa": -0.1, "kinetic_energy_and_motion": "O 94%; stretches Bi–O"}], "bulk_modulus_GPa": 25, "percent_change_of_axes_for_1_percent_of_volume": {"a": 0.3, "b": 0.08, "c": 0.64}}, "ground_state": {"method": "r²SCAN+rVV10", "program": "dft", "energy_above_hull_meV_per_atom": 0, "magnetic_order": "none"}, "notes_on_the_results": {"notes": ["A separate calculation of its harmonic spectrum, by frozen waves, found no imaginary mode at its own wavevectors.", "The remaining notes are on the crystal's structure and ground state.", "The crystal's relaxation moved far from the starting structure."]}, "run_times": {"this_property": ["r²SCAN+rVV10 relaxation in a fixed cell, 7 runs (14 atoms, 144 k-points): from 15 s (1 step) to 30 s (6 steps) on 16 vCPUs (AMD EPYC), summing to 2.5 min.", "r²SCAN+rVV10 finite-difference Γ-point phonons with their ground state, 3 runs (14 atoms, 36 k-points): 73 to 86 s each on 16 vCPUs (AMD EPYC), summing to 3.9 min.", "Together these used 1.7 vCPU-hours."]}}